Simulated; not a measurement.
{"formula": "Si3N4", "space_group": "Fd-3m", "property": "quasiparticle band gap", "method": {"name": "G₀W₀ from r²SCAN, without phonons or spin–orbit coupling", "program": "dft", "known_error": "In our tests on 44 semiconductors without heavy atoms, none an oxide, G₀W₀ from r²SCAN missed the measured band gap by 0.15 eV on average, and was more often too wide."}, "notes": ["Those differ slightly, which adds to the error of any difference between the runs, and can by itself fail a check.", "Excitons absorb light below this gap: by some tens of meV in a covalent semiconductor, by up to several tenths of an eV in an oxide, and by 1 to 4 eV where molecular ions or separate groups, such as NO₂⁻ or VO₄³⁻, hold them.", "The DFT code gives the quasiparticle levels, and our own scripts extrapolate them in plane waves and k-points and interpolate them onto a denser mesh of k-points.", "Coordinates of k are in the reciprocal axes of the conventional cell."], "caution": "Some of these results are doubtful; see the notes after them.", "structure": {"origin_choice": 2, "cell": {"a": 7.73}, "sites": [["Si", "8a", 0.125, 0.125, 0.125], ["Si", "16d", 0.5, 0.5, 0.5], ["N", "32e", 0.2574, 0.2574, 0.2574]], "relaxed_in": "r²SCAN", "starting_structure": "a calculated one from the Open Quantum Materials Database"}, "values": {"band_gap_eV": 5.45, "gap_type": "indirect, but nearly direct", "valence_top_at": "near k = (0.33, 0.33, 0)", "conduction_bottom_at": "Γ", "least_direct_gap_eV": 5.51, "least_direct_gap_at": "Γ", "numerical_error_eV": 0.07, "quasiparticle_weight_at_valence_top": 0.82, "quasiparticle_weight_at_conduction_bottom": 0.85, "gap_between_the_same_states_in_r²SCAN_eV": 4.03, "gap_between_the_same_states_with_bare_exchange_eV": 12.2}, "measured": ["Measured: band gap 4.85 eV (powder, soft X-ray emission and absorption).", "Measured: band gap 5.05 eV.", "Measured: band gap 5.05 eV (γ, spinel, direct).", "Measured: band gap 4.8 eV (c (cubic))."], "ground_state": {"method": "r²SCAN", "program": "dft", "energy_above_hull_meV_per_atom": 161, "band_gap_eV": 4.03, "magnetic_order": "none"}, "notes_on_the_results": {"notes": ["Other k-points, in another valley or along a flat band, lie so near an edge in energy that whether the gap is direct is too close to tell. Taken at face value, the valence band is 0.05 eV lower at Γ than at a point near k = (0.33, 0.33, 0).", "On 64 k-points, with the screening and the empty bands cut off at 100 eV, G₀W₀'s gap is an unconverged 4.88 eV. Extrapolating the mesh, from 27 and 64 points, changes that by +0.01 eV. Extrapolating the basis, by runs with harder PAW files and cutoffs of up to 400 eV on a coarser mesh, and by a remainder that is fitted to higher cutoffs in small cells, changes it by +0.56 eV. An edge lies between the mesh's points, where the correction is interpolated. The numerical error is about ±0.07 eV, mostly from the basis.", "The remaining notes are on the crystal's structure and ground state.", "The crystal lies 161 meV per atom above another structure of this formula, a measured one (COD 2102550) in space group P6_3/m."]}, "run_times": {"this_property": ["G₀W₀@r²SCAN quasiparticle energies with their ground state, 3 runs (14 atoms, 294 bands, 100 eV screening cutoff): from 7 s (4 k-points) to 16 s (4×4×4 k-mesh) on 4 vCPUs (AMD EPYC), summing to 34 s.", "G₀W₀@r²SCAN quasiparticle energies with their ground state, 3 runs (14 atoms, 4 k-points): from 18 s (588 bands, 165 eV screening cutoff) to 13 min (2,130 bands, 400 eV screening cutoff) on 4 vCPUs (AMD EPYC), summing to 15 min.", "r²SCAN single point with band energies (14 atoms, 5×5×5 k-mesh, bands at 6 k-points): 3 s on 4 vCPUs (AMD EPYC).", "Together these used 62 vCPU-minutes."]}}